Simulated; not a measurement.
{"subject": "A step of wet etching: the Si–Ge bond of Si(OH)₂F–GeH₃, attacked in water by H₂O₂, as an oxidant, with 3 further water molecules", "context": "The cluster is a free molecule that stands for one site of SiGe, with no lattice to hold it. The etchant is met in peroxide baths. Clusters and etchants are crossed systematically, so this needn't be a workable etch, and one step's rate isn't a film's etch rate.", "cluster_smiles": "O[Si:1](O)(F)[GeH3:2]", "etchant_smiles": "[OH:3][OH:4]", "numbered_atoms": "1 is the centre, 2 leaves it, and 3 or an atom like it attacks, and parts from 4. Protons on N, O, S and halogens are free to move, so the names are of the starting forms.", "total_charge": 0, "method": {"search": "A learned potential (OrbMol-v2), with a correction for the solvent that we fitted to DFT, searched at random for the complexes, intermediates and saddles, with protons passing directly or by way of the other molecules. It kept only paths on which the named etchant breaks the named bond, though a water may bind the centre too, and which leave the cluster's other bonds whole. So an attack by another of the molecules, on another bond or on a capping group may be faster. Most of that search ran on a quicker network that we taught to copy the potential, which then refined the lowest. All structures are closed shells, so no path by way of radicals, or of the solid's own electrons and holes, was searched.", "structures_and_vibrations": "B3LYP-D4 in PySCF, in a C-PCM continuum of water with SMD's radii (but at least 2 Å for metals), then converged the lowest candidates, followed each saddle downhill to both its ends by relaxations in short steps, and gave the vibrations, by differences of its forces. Its basis is def2-SVP on H to F, and def2-TZVP on heavier atoms without the main groups' f functions, with diffuse functions on N, chalcogens and halogens. Every structure, vibration and energy here is from DFT or beyond. ", "energies": "Final energies are single points by PySCF, in the def2-TZVPD basis with density fitting, in SMD's continuum of water at 25 °C, with SMD18's radii for Br and I and at least 2 Å for each metal. Elements past Kr have def2's scalar-relativistic core potentials, and there is no other relativity, no spin–orbit coupling and no counterpoise correction. The second continuum is C-PCM, with 1.2 times the van der Waals radii (1.32 Å for H, and at least 2.4 Å for metals) and no surface tensions. The values in a vacuum are on the same structures. There most ions with two or more negative charges don't bind their last electrons, which only the basis holds in. CCSD(T) is a composite estimate of its basis limit in a vacuum, with ωB97M-V's solvation energy added: Hartree–Fock in quadruple zeta, MP2's correlation extrapolated from triple and quadruple zeta (both by PySCF), and Psi4's DLPNO-CCSD(T) less its local MP2 in triple zeta, with its normal cut-offs, but for a tight one on pairs and looser ones on triples. The bases are jun-cc-pV(n+d)Z for H, B to F and Al to Cl, cc-pwCVnZ for the d block, and aug-cc-pwCVnZ less its highest diffuse shell for the heavier p block, with core potentials from Cu on. The d block's outer cores and the heavier p block's d shells are correlated, and other cores are frozen. On 14 small reactions of ours, the local approximation was 0.014 eV (0.6% of their mean size) from canonical CCSD(T) on average, and at most 0.04 eV (3%), and bound every complex a little too weakly.", "charges_and_bond_orders": "Charges, Wiberg's bond orders (both in intrinsic atomic orbitals) and frontier levels are ωB97M-V's in SMD. Atoms are numbered by their lines in that point's own structure, and angles are in degrees.", "free_energies": "A free energy adds to each method's energy the zero-point and thermal terms of a rigid rotor and harmonic oscillator, with Grimme's free-rotor entropy for soft modes, at 1 mol/L. Each state is the lowest arrangement that was found for it, with no symmetry number or entropy of conformers, so values are for one bond. Changes of conformer and of hydrogen bonds, the moves of protons away from an intermediate's centre or within the reactants' and products' complexes, and a metal's uptake of water are all taken to be fast.", "barriers_and_rates": "The barrier is the largest rise in free energy along the path, from the separate reactants, their complex, or any intermediate that is reached before that rise's top. B3LYP-D4, with estimated thermal terms, judges which minima off the path are so reached. But where such a minimum seemed deep enough to raise the barrier, and its way in lay within about 30 kJ/mol of that top, ωB97M-V at 25 °C settles it for all methods. Every method's barrier is along the path that is lowest by ωB97M-V, which needn't be its own lowest. Rates are Eyring's, with no tunnelling or recrossing. The continuum is that of pure water at 25 °C at every temperature, which is a rough stand-in for a hot or concentrated bath, and its own entropy is counted in the energy. Bringing molecules together costs a gas's entropy here, so a barrier from the separate reactants probably grows too fast with temperature, by roughly 15 kJ/mol in 100 K, and these rates give no reliable activation energy."}, "known_errors": "These calculations missed their check against measurements, in every method. On 31 measured rates of molecules in water, ωB97M-V's barriers are 13 kJ/mol (17%) off on average, which is over a hundredfold in rate. It orders 49 of 53 clearly different pairs of molecules' rates rightly, but its differences are about as far off as the measured ones are large. Against 19 etch rates of Si, Ge and their compounds, each taken as one site's barrier, it's 27 kJ/mol (30%) off, and orders only 16 of 21 clear pairs rightly, so it doesn't predict selectivities. Its 22 activation energies are 30 kJ/mol (51%) too low on average. No molecule tested an oxidation, fluoride's attack on Si, or any bond of Si or Ge but Si–O, and nothing tested HfO₂, ZrO₂, a low-k film or any III–V compound but AlN. For bonds of Ge, ωB97M-V rightly makes SiGe slower than Si in TMAH, but with a barrier 40 kJ/mol (46%) too high. That of Ge in H₂O₂ is 57 (83%) too high, which wrongly makes it slower than Si there, though it really etches far faster. In our oxidations by peroxides, ωB97M-V is on average 14 kJ/mol (about 12% of the barrier) above CCSD(T) at 100 highest saddles whose O–O is over 1.7 Å, by up to 49, but on average level with it at 292 shorter ones. So a barrier with a long O–O is probably too high, and its choice between two mechanisms with unlike O–O lengths is unreliable. The products' complex is the lowest oxidised form that was found, which may lie further steps beyond the last saddle. In our own tests, three new searches in place of the one, with an earlier and less thorough way of following them up, moved 102 barriers by 4 kJ/mol (6%) on average, 13 of them by over 10, and by at most 26. Converging and vibrating the structures again in a triple-zeta basis on every atom moved 21 smaller cases' barriers by 1.2 kJ/mol (1.4%) on average, and by at most 4. The forces leave out the grid's response. Adding it, on a finer grid, moved 34 structures' free energies by 0.3 kJ/mol on average (0.4% of a typical barrier), and by at most 3.", "separate_reactants": {"about": "The zero of every level is the cluster alone at 1 mol/L, and the etchant together with its waters at 1 mol/L, each in the continuum.", "cluster": {"centre": "Si2", "centre's_charge": 1.64, "centre's_neighbours": [{"atoms": "Si2–Ge5", "group": "GeH₃, which leaves", "length_ang": 2.38, "bond_order": 0.9, "charge": 0.14}, {"atoms": "Si2–O1", "group": "OH", "length_ang": 1.636, "bond_order": 0.77, "charge": -0.91, "hydrogen_bonds_accepted": 0, "angle_from_the_leaving_atom": 115}, {"atoms": "Si2–O3", "group": "OH", "length_ang": 1.636, "bond_order": 0.77, "charge": -0.91, "hydrogen_bonds_accepted": 0, "angle_from_the_leaving_atom": 115}, {"atoms": "Si2–F4", "group": "F", "length_ang": 1.628, "bond_order": 0.6, "charge": -0.59, "hydrogen_bonds_accepted": 0, "angle_from_the_leaving_atom": 108}], "highest_filled_eV": -10.165, "lowest_empty_eV": 0.762}, "etchant_with_its_waters": {"molecules": "H₂O₂ + 3 H₂O", "highest_filled_eV": -10.452}}, "mechanism": "oxidation in several steps", "lowest_path_found": [{"point": "the reactants' complex", "molecules": "GeSiH₅O₂F + H₂O₂ + 3 H₂O", "free_energy_at_25_C_kJ_per_mol": {"ωB97M-V": 18.7, "PBE0-D3(BJ)": 13.0, "r²SCAN-D4": 12.3, "LC-ωPBE-D3(BJ)": 19.0, "ωB97M-V in C-PCM": 22.5}, "energy_without_thermal_terms_by_ωB97M-V_kJ_per_mol": -43.6, "centre": "Si2", "centre's_charge": 1.63, "centre's_neighbours": [{"atoms": "Si2–Ge5", "group": "GeH₃, which leaves", "length_ang": 2.382, "bond_order": 0.89, "charge": 0.12}, {"atoms": "Si2–O1", "group": "OH", "length_ang": 1.641, "bond_order": 0.74, "charge": -0.9, "hydrogen_bonds_accepted": 1, "angle_from_the_leaving_atom": 112}, {"atoms": "Si2–O3", "group": "OH", "length_ang": 1.623, "bond_order": 0.8, "charge": -0.94, "hydrogen_bonds_accepted": 0, "angle_from_the_leaving_atom": 116}, {"atoms": "Si2–F4", "group": "F", "length_ang": 1.625, "bond_order": 0.61, "charge": -0.59, "hydrogen_bonds_accepted": 0, "angle_from_the_leaving_atom": 108}]}, {"point": "saddle 1", "what": "Between the two ends of its descents, Si2–O6 forms and H16 moves from O6 to O9.", "unstable_mode_per_cm": "462i", "that_mode_mostly_changes": ["O9–H16", "O6–H16"], "free_energy_at_25_C_kJ_per_mol": {"ωB97M-V": 46.4, "PBE0-D3(BJ)": 44.2, "r²SCAN-D4": 33.6, "LC-ωPBE-D3(BJ)": 46.5, "ωB97M-V in C-PCM": 48.8}, "energy_without_thermal_terms_by_ωB97M-V_kJ_per_mol": -9.7, "note": "By ωB97M-V, with the thermal terms, it lies under a neighbouring minimum, and so is no barrier from that side.", "centre": "Si2", "centre's_charge": 1.58, "centre's_neighbours": [{"atoms": "Si2–Ge5", "group": "GeH₃, which leaves", "length_ang": 2.396, "bond_order": 0.86, "charge": 0.12}, {"atoms": "Si2–O1", "group": "OH", "length_ang": 1.686, "bond_order": 0.68, "charge": -0.87, "hydrogen_bonds_accepted": 1, "angle_from_the_leaving_atom": 121}, {"atoms": "Si2–O3", "group": "OH", "length_ang": 1.662, "bond_order": 0.73, "charge": -0.91, "hydrogen_bonds_accepted": 0, "angle_from_the_leaving_atom": 121}, {"atoms": "Si2–F4", "group": "F", "length_ang": 1.688, "bond_order": 0.51, "charge": -0.64, "hydrogen_bonds_accepted": 0, "angle_from_the_leaving_atom": 94}, {"atoms": "Si2–O6", "group": "OH(O)", "length_ang": 1.99, "bond_order": 0.35, "charge": -0.44, "hydrogen_bonds_accepted": 0, "angle_from_the_leaving_atom": 86}], "other_changing_bonds": [{"atoms": "O6–H16", "length_ang": 1.18, "bond_order": 0.45}, {"atoms": "O9–H16", "length_ang": 1.24, "bond_order": 0.39}]}, {"point": "intermediate 1", "what": "an adduct", "molecules": "GeSiH₆O₄F⁻ + H₃O⁺ + 2 H₂O", "free_energy_at_25_C_kJ_per_mol": {"ωB97M-V": 57.2, "PBE0-D3(BJ)": 53.2, "r²SCAN-D4": 40.1, "LC-ωPBE-D3(BJ)": 60.6, "ωB97M-V in C-PCM": 58.2}, "energy_without_thermal_terms_by_ωB97M-V_kJ_per_mol": -12.9, "centre": "Si2", "centre's_charge": 1.59, "centre's_neighbours": [{"atoms": "Si2–Ge5", "group": "GeH₃, which leaves", "length_ang": 2.406, "bond_order": 0.83, "charge": 0.11}, {"atoms": "Si2–O1", "group": "OH", "length_ang": 1.702, "bond_order": 0.64, "charge": -0.85, "hydrogen_bonds_accepted": 1, "angle_from_the_leaving_atom": 119}, {"atoms": "Si2–O3", "group": "OH", "length_ang": 1.681, "bond_order": 0.7, "charge": -0.9, "hydrogen_bonds_accepted": 0, "angle_from_the_leaving_atom": 126}, {"atoms": "Si2–F4", "group": "F", "length_ang": 1.727, "bond_order": 0.48, "charge": -0.65, "hydrogen_bonds_accepted": 0, "angle_from_the_leaving_atom": 89}, {"atoms": "Si2–O7", "group": "O(O)", "length_ang": 1.801, "bond_order": 0.51, "charge": -0.54, "hydrogen_bonds_accepted": 1, "angle_from_the_leaving_atom": 86}]}, {"point": "saddle 2", "what": "Between the two ends of its descents, Ge5–O6 forms, Si2–Ge5 breaks, O6–O7 breaks and H21 moves from O9 to O7.", "unstable_mode_per_cm": "472i", "that_mode_mostly_changes": ["O6–O7", "Ge5–O6"], "free_energy_at_25_C_kJ_per_mol": {"ωB97M-V": 85.2, "PBE0-D3(BJ)": 68.8, "r²SCAN-D4": 33.6, "LC-ωPBE-D3(BJ)": 105.4, "ωB97M-V in C-PCM": 88.6}, "energy_without_thermal_terms_by_ωB97M-V_kJ_per_mol": 25.1, "centre": "Si2", "centre's_charge": 1.7, "centre's_neighbours": [{"atoms": "Si2–Ge5", "group": "GeH₃, which leaves", "length_ang": 2.501, "bond_order": 0.63, "charge": 0.15}, {"atoms": "Si2–O1", "group": "OH", "length_ang": 1.683, "bond_order": 0.67, "charge": -0.88, "hydrogen_bonds_accepted": 1, "angle_from_the_leaving_atom": 119}, {"atoms": "Si2–O3", "group": "OH", "length_ang": 1.67, "bond_order": 0.71, "charge": -0.92, "hydrogen_bonds_accepted": 0, "angle_from_the_leaving_atom": 128}, {"atoms": "Si2–F4", "group": "F", "length_ang": 1.691, "bond_order": 0.5, "charge": -0.63, "hydrogen_bonds_accepted": 0, "angle_from_the_leaving_atom": 86}, {"atoms": "Si2–O6", "group": "O(O)", "length_ang": 1.717, "bond_order": 0.61, "charge": -0.58, "hydrogen_bonds_accepted": 0, "angle_from_the_leaving_atom": 72}], "other_changing_bonds": [{"atoms": "Ge5–O6", "length_ang": 2.56, "bond_order": 0.19}, {"atoms": "O6–O7", "length_ang": 1.659, "bond_order": 0.75}, {"atoms": "O7–H21", "length_ang": 1.491, "bond_order": 0.2}, {"atoms": "O9–H21", "length_ang": 1.042, "bond_order": 0.63}]}, {"point": "the products' complex", "molecules": "GeSiH₅O₃F + 4 H₂O", "free_energy_at_25_C_kJ_per_mol": {"ωB97M-V": -457.8, "PBE0-D3(BJ)": -444.4, "r²SCAN-D4": -456.4, "LC-ωPBE-D3(BJ)": -451.2, "ωB97M-V in C-PCM": -458.1}, "energy_without_thermal_terms_by_ωB97M-V_kJ_per_mol": -520.8, "centre": "Si2", "centre's_charge": 1.98, "centre's_neighbours": [{"atoms": "Si2–Ge5", "group": "GeH₃(O), which leaves", "length_ang": 3.17, "bond_order": 0, "charge": 0.83}, {"atoms": "Si2–O1", "group": "OH", "length_ang": 1.617, "bond_order": 0.8, "charge": -0.94, "hydrogen_bonds_accepted": 0}, {"atoms": "Si2–O3", "group": "OH", "length_ang": 1.621, "bond_order": 0.79, "charge": -0.94, "hydrogen_bonds_accepted": 0}, {"atoms": "Si2–F4", "group": "F", "length_ang": 1.614, "bond_order": 0.61, "charge": -0.59, "hydrogen_bonds_accepted": 0}, {"atoms": "Si2–O7", "group": "O(Ge)", "length_ang": 1.624, "bond_order": 0.75, "charge": -0.98, "hydrogen_bonds_accepted": 1}]}], "barrier": {"at_25_C_kJ_per_mol": {"ωB97M-V": 85.2, "PBE0-D3(BJ)": 68.8, "r²SCAN-D4": 40.1, "LC-ωPBE-D3(BJ)": 105.4, "ωB97M-V in C-PCM": 88.6}, "range_over_the_methods_kJ_per_mol": 65.3, "that_range_as_percent_of_ωB97M-V's_barrier": 77, "by_ωB97M-V_it_runs": "from the separate reactants to saddle 2", "its_parts_by_ωB97M-V_kJ_per_mol": {"energy_in_a_vacuum": -11.7, "the_continuum": 36.8, "zero_point_energy": 3.6, "thermal_enthalpy": -3.6, "minus_T_times_entropy": 60.1}, "the_same_rise_by_the_structures'_B3LYP-D4_kJ_per_mol": 67.6}, "rates": [{"celsius": 25, "barrier_by_ωB97M-V_kJ_per_mol": 85.2, "log10_of_the_rate_per_second_with_1_mol_per_L_of_etchant": {"ωB97M-V": -2.1, "PBE0-D3(BJ)": 0.7, "r²SCAN-D4": 5.8, "LC-ωPBE-D3(BJ)": -5.7, "ωB97M-V in C-PCM": -2.7}, "log10_of_the_dilute_rate_constant_from_the_separate_reactants_by_ωB97M-V_L_per_mol_s": -2.1}, {"celsius": 80, "barrier_by_ωB97M-V_kJ_per_mol": 96.7, "log10_of_the_rate_per_second_with_1_mol_per_L_of_etchant": {"ωB97M-V": -1.4, "PBE0-D3(BJ)": 1.0, "r²SCAN-D4": 5.2, "LC-ωPBE-D3(BJ)": -4.4, "ωB97M-V in C-PCM": -2.0}}], "net_reaction": {"about": "That bond's reaction with the neutral reagent, between separate molecules in the continuum with no explicit water, each at 1 mol/L but for water, which is pure. The path's own products may differ from these, as by taking up water. Against eight measured equilibria, ωB97M-V's net reactions are 28 kJ/mol (109%) too favourable for the four in which HF replaces a borate's OH, and 6 (47%) off on average for the rest.", "smiles": "OO + O[Si](O)(F)[GeH3] >> O + O[Si](O)(F)[O][GeH3]", "free_energy_at_25_C_kJ_per_mol": {"ωB97M-V": -471.4, "PBE0-D3(BJ)": -451.1, "r²SCAN-D4": -462.8, "LC-ωPBE-D3(BJ)": -464.6, "CCSD(T)": -480.0, "ωB97M-V in C-PCM": -469.5}, "energy_without_thermal_terms_by_ωB97M-V_kJ_per_mol": -486.8}, "other_saddles_or_held_points": {"about": "These are the structures' own B3LYP-D4 energies, with no thermal terms, above the reactants' complex. None is on the paths above.", "list": [{"between": ["intermediate 1", "an adduct"], "is_a_saddle": true, "energy_kJ_per_mol": 51.4, "changing_bonds_ang": ["O–H 1.26", "O–H 1.16"]}, {"between": ["the products' complex", "an adduct"], "is_a_saddle": true, "energy_kJ_per_mol": 73.3, "changing_bonds_ang": ["O–H 1.08", "Si–Ge 2.52", "Ge–O 2.53", "O–O 1.71", "O–H 1.38"]}, {"between": ["the reactants' complex", "the products' complex"], "is_a_saddle": true, "energy_kJ_per_mol": 77.9, "changing_bonds_ang": ["Si–Ge 2.53", "Ge–O 2.58", "O–O 1.69", "O–H 1.52", "O–H 1.04"]}]}, "starts_in_the_search": 8686, "series": ["Si–GeH₃, with OH or F on the centre, in which what changes is the number of F groups on the centre", "Si(OH)₂F–GeH₃ with each etchant"], "structures_ang": {"the separate cluster": ["O 0.537 -1.932 0.623", "Si 0.707 -0.336 0.307", "O 1.909 -0.325 -0.802", "F 1.263 0.384 1.657", "Ge -1.282 0.798 -0.342", "H -0.150 -2.229 1.241", "H 2.162 0.509 -1.227", "H -1.829 0.169 -1.636", "H -2.340 0.675 0.769", "H -0.977 2.286 -0.590"], "the reactants' complex": ["O -1.533 -0.068 -0.361", "Si -1.312 1.187 0.672", "O -1.459 0.662 2.200", "F -2.573 2.197 0.493", "Ge 0.688 2.388 0.188", "O 0.659 -2.398 0.541", "O -0.644 -2.638 -0.025", "O -0.348 0.100 -2.761", "O 1.835 -0.964 -1.371", "O 0.313 -1.151 2.947", "H -1.175 0.016 -1.286", "H -0.810 -0.027 2.535", "H 0.745 3.701 0.992", "H 0.764 2.720 -1.314", "H 1.909 1.527 0.562", "H -1.048 -1.733 -0.049", "H 1.134 -1.876 -0.175", "H -0.231 1.001 -3.104", "H -0.716 -0.414 -3.498", "H 2.257 -0.205 -0.938", "H 1.110 -0.573 -1.909", "H 0.474 -1.638 2.100", "H -0.041 -1.814 3.559"], "saddle 1": ["O 0.719 0.764 1.993", "Si -0.746 -0.040 1.773", "O -2.096 0.672 2.430", "F -0.535 -1.060 3.101", "Ge -0.931 -1.854 0.219", "O -0.924 1.159 0.196", "O -0.710 2.556 0.515", "O 2.659 0.582 -0.007", "O 0.605 0.940 -1.662", "O 0.137 -1.091 -3.350", "H 1.156 0.586 2.841", "H -2.517 1.360 1.895", "H -1.767 -1.528 -1.037", "H 0.467 -2.302 -0.263", "H -1.589 -3.067 0.912", "H -0.216 1.001 -0.735", "H 0.089 2.506 1.081", "H 2.046 0.614 0.764", "H 3.038 -0.311 0.009", "H 0.421 0.175 -2.276", "H 1.464 0.749 -1.189", "H -0.592 -1.626 -2.995", "H -0.178 -0.786 -4.216"], "intermediate 1": ["O -0.436 -0.901 1.163", "Si 0.804 -1.315 0.074", "O 2.360 -1.134 0.684", "F 0.728 -2.973 0.551", "Ge 0.234 -1.963 -2.172", "O 1.486 1.361 0.338", "O 0.908 0.363 -0.570", "O -2.027 1.078 0.913", "O -1.345 1.563 -1.508", "O -0.337 2.728 1.895", "H -0.764 -1.639 1.699", "H 2.692 -1.875 1.210", "H 1.366 -2.825 -2.782", "H -1.031 -2.856 -2.169", "H -0.035 -0.818 -3.175", "H 2.220 0.849 0.740", "H -0.471 1.135 -1.313", "H -1.469 1.797 1.389", "H -1.451 0.232 1.033", "H -1.920 1.297 -0.084", "H -1.751 1.014 -2.197", "H -0.165 2.623 2.844", "H 0.404 2.261 1.437"], "saddle 2": ["O 1.368 0.574 1.521", "Si -0.134 -0.061 1.939", "O -1.010 0.951 2.938", "F 0.435 -0.969 3.246", "Ge -0.845 -2.243 0.944", "O -0.927 0.268 0.453", "O -1.021 1.871 0.035", "O -0.828 -0.820 -2.912", "O 0.247 1.406 -2.099", "O 2.419 0.718 -0.958", "H 2.060 0.467 2.191", "H -1.533 1.607 2.455", "H 0.432 -3.119 0.850", "H -1.795 -2.935 1.956", "H -1.541 -2.343 -0.433", "H 1.170 1.156 -1.709", "H -1.982 1.921 -0.113", "H -0.983 -1.375 -2.128", "H -0.247 -1.350 -3.482", "H -0.155 0.541 -2.453", "H -0.322 1.666 -1.266", "H 2.087 0.665 -0.022", "H 3.104 1.405 -0.955"], "the products' complex": ["O -0.445 1.582 -1.758", "Si 0.708 1.704 -0.631", "O 0.182 2.132 0.842", "F 1.643 2.926 -1.116", "Ge 3.025 -0.160 0.468", "O 0.251 -1.947 -1.365", "O 1.614 0.356 -0.596", "O -2.813 0.650 -1.006", "O -0.718 0.137 2.345", "O -1.764 -1.454 0.377", "H -1.352 1.241 -1.504", "H -0.168 1.413 1.445", "H 3.788 1.123 0.820", "H 3.815 -1.121 -0.424", "H 2.395 -0.842 1.687", "H 0.784 -1.143 -1.171", "H -1.036 -1.743 -0.235", "H 0.832 -2.690 -1.144", "H -3.348 0.342 -1.753", "H -1.437 0.405 2.938", "H -1.132 -0.488 1.700", "H -2.269 -2.253 0.594", "H -2.555 -0.169 -0.513"]}, "run_times": ["search by a learned potential (OrbMol-v2) plus a model of solvation, 3 runs (11 to 23 atoms): 71 to 962 s each on 16 vCPUs (AMD EPYC, Intel Xeon).", "convergence of saddles, with the descents to their ends, by B3LYP-D4 in C-PCM water, in PySCF, 5 runs (23 atoms): 597 to 832 s each on 8 vCPUs (AMD EPYC).", "relaxation of the lowest candidates by B3LYP-D4 in C-PCM water, in PySCF, 3 runs (23 atoms): 275 to 415 s each on 8 vCPUs (AMD EPYC, Intel Xeon).", "vibrations by B3LYP-D4 in C-PCM water, in PySCF, 5 runs (23 atoms): 506 to 681 s each on 16 vCPUs (AMD EPYC, Intel Xeon).", "def2-TZVPD single points in PySCF, in four functionals in SMD water, and in ωB97M-V also in C-PCM and a vacuum, 14 runs (3 to 23 atoms): 18 to 1,110 s each on 4 vCPUs (AMD EPYC, Intel Xeon).", "search by a learned potential (OrbMol-v2) plus a model of solvation, 3 runs (3 to 10 atoms): 10 to 236 s each on 4 vCPUs (AMD EPYC).", "relaxation of the lowest candidates by B3LYP-D4 in C-PCM water, in PySCF, 5 runs (3 to 13 atoms): 17 to 231 s each on 4 vCPUs (AMD EPYC, Intel Xeon).", "vibrations by B3LYP-D4 in C-PCM water, in PySCF, 5 runs (3 to 13 atoms): 7 to 260 s each on 4 vCPUs (AMD EPYC, Intel Xeon)."]}